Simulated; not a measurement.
{"title": "Co-reactant's ligand exchange, on hydroxylated monoclinic HfO₂(-111), with 2.3 terminal OH and 2.3 bridging OH per nm²: first W(NtBu)₂(NMe₂)₂ binds at O–H and loses NMe₂ as HNMe₂; and in this step H₂O replaces the grafted group's NMe₂ with OH, releasing HNMe₂", "sort": "co-reactant's ligand exchange", "process": "Steps of this sort occur in a co-reactant's half-cycle of atomic layer deposition. These molecules and this surface are one of many combinations that were calculated for comparison, and need not be a working process.", "equation": "O–W(NtBu)₂(NMe₂)* + H₂O → O–W(NtBu)₂(OH)* + HNMe₂", "notation": "A star marks what is bound to the surface. The atoms before a grafted atom count the surface's hydrogens that its ligands have taken, and it may be bonded to more. NtBu is tert-butylimido and NMe₂ is dimethylamido.", "surface": "hydroxylated monoclinic HfO₂(-111), with 2.3 terminal OH and 2.3 bridging OH per nm², carrying the product of O–H* + W(NtBu)₂(NMe₂)₂ → O–W(NtBu)₂(NMe₂)* + HNMe₂. Its W atom is bonded to two O of the face's own", "molecules": ["W(NtBu)₂(NMe₂)₂, bis(tert-butylimido)bis(dimethylamido)tungsten (BTBMW)", "H₂O, water", "HNMe₂, dimethylamine"], "series": [{"series": "on several surfaces: first W(NtBu)₂(NMe₂)₂ binds at X–H and loses NMe₂ as HNMe₂; and in this step H₂O replaces the grafted group's NMe₂ with OH, releasing HNMe₂", "what_changes": "the surface", "here": "hydroxylated monoclinic HfO₂(-111), with 2.3 terminal OH and 2.3 bridging OH per nm²"}], "method": {"slab": "The slab was cut from the bulk crystal, with 3 trilayers, of which the lowest is held. Water was split on it, at places that were sought with the learned potential PET-MAD and ranked in r²SCAN+rVV10. Its back has the same ending, which is held too. The cell has r²SCAN+rVV10's own lattice constants. A terminal OH can lean over to bridge two Hf at almost no change of energy, so an adsorbate can move it. On the like face of ZrO₂ every OH is bridging. For this record DFT relaxed all but the 45 held atoms of the slab's 163 (Hf₃₆WC₁₀H₃₅N₃O₇₈), in a periodic cell of 11.87 by 12.09 Å at 114° (1.31 nm²) that is 30 Å high.", "dft": "Plane-wave PAW DFT in our DFT code, with a cutoff of 540 eV (around which the plane waves fade out), the Γ point alone, Gaussian smearing of 0.01 eV and a dipole correction. Each gas is one molecule in a box, at the same cutoff. Structures were converged on r²SCAN+rVV10's own forces, to 0.03 eV/Å unless a doubt says otherwise, by our optimiser, in which a learned potential only chooses the next point. Each energy is then a single point with a search for lower electronic states, magnetic ones included. The values in HSE06-D3(BJ), rev-vdW-DF2, RPBE and ωB97M-V are such single points on r²SCAN+rVV10's structures, and not those methods' own minima or saddles. RPBE has no dispersion term, so can put a state that dispersion binds, as it does a large adsorbed molecule, far too high.", "search": "Paths were searched with the potential PET-MAD (PET-MAD-S 1.6, learned from r²SCAN without spin), with D3(BJ) added. From 3 choices of reacting atoms it relaxed 233 poses with the bonds half made, tried to climb from 21 of them to saddles, and drove the bonds from 20 other starts, and found 22 paths, repeats included. The choices were of these sorts: at the grafted W, with the molecule's hydrogen going straight to the NMe₂; at the grafted W, with the molecule's proton passed on by an OH bonded to one Hf; at the grafted W, with the molecule's proton passed on by an OH bonded to two Hf. A second learned potential made 136 further searches for saddles and relaxed 200 poses of the adsorbed gas. The path that is given began as the second potential's proposal. 6 of the lowest paths were then tried in DFT. The record gives one that runs downhill from the gas if there is one, and otherwise the lowest, preferring those without side reactions. Each saddle has a negative curvature in DFT, and was followed down on both sides. A lower path, or another reaction altogether, may exist. Any barrier between the gas and the path's start wasn't searched for in DFT.", "zero_point_terms": "They are harmonic, from the vibrations of 18 atoms at and around the reacting bonds, with all the others held. Each is for r²SCAN+rVV10's own states, and needn't suit a method whose value is between others.", "warnings": "The optimiser's points go through the program's interface for dynamics, which can warn of a trajectory's energy whenever the search jumps to an unrelated structure. A real change of electronic state at a given structure shows against its single point, and is then listed as a doubt."}, "known_errors": ["This sort of step missed our check against measurements. Against 4 measured apparent activation energies, of silanes with silica's OH and of water with Al–CH₃, with zero-point terms added, r²SCAN+rVV10 was off by 0.27 eV on average (31% of their mean size), and too low in 2. On the same structures the error was 0.26 eV (30%) in HSE06-D3(BJ), 0.28 eV (33%) in rev-vdW-DF2, 0.48 eV (56%) in RPBE. Of 5 differences over 0.3 eV between those cases, r²SCAN+rVV10 had the right sign in 3, and was off by 0.45 eV (55%) on average. One reference was measured in supercritical CO₂, and one is our slope through two measured rates. No barrier of a metal precursor, or on a nitride, was checked. As a rough test of energies, one molecule's ligand exchanges in r²SCAN+rVV10 released this share of a whole cycle's measured heat, which includes the film's condensation: 72% for Al₂O₃.", "In 97 random steps of this kind, searched with one potential, a second search with twice the tries found a path more than 0.1 eV lower, or one with no barrier, in 16, where barriers averaged 0.9 eV. Three slower ones hadn't ended, and neither search can find a mechanism that wasn't among its routes.", "On our structures, mostly of non-metals, VASP's single points repeated 133 of r²SCAN+rVV10's barriers to 0.008 eV on average (1% of their mean size), and 159 reaction energies to 0.012 eV (1%). A finer k-mesh moved such values by under 0.01 eV on average (under 1%), and by 0.17 eV at most.", "Energies are electronic ones, extrapolated to no smearing, with no zero-point, thermal or entropy terms and no spin–orbit coupling. They hold for this slab and coverage, and the slab's size wasn't varied for this case."], "doubts": ["Some of these results are doubtful; see the notes after them."], "reacting_bonds": {"site_and_mechanism": "at the grafted W, with the molecule's hydrogen going straight to the NMe₂", "bonds_to_form": ["H165–N156", "W126–O164"], "bonds_to_break": ["O164–H165"], "bonds_free_to_break_or_stay": ["Hf100–N156", "W126–N156"]}, "outcome": "One saddle was found on the path.", "values": [{"quantity": "barrier", "definition": "The energy of the saddle less that of the adsorbed complex. The path itself starts 1.74 eV above the latter, and no barrier between those two was calculated.", "eV": {"r²SCAN+rVV10": 2.11, "HSE06-D3(BJ)": 2.15, "rev-vdW-DF2": 1.96, "RPBE": 1.7, "ωB97M-V": 2.18}, "agreement": "The slab's 4 methods with dispersion span 0.22 eV, or 10% of r²SCAN+rVV10's value.", "zero_point_term_to_add_eV": {"r²SCAN+rVV10": -0.09}}, {"quantity": "saddle's energy from the gas", "definition": "The energy of the saddle less that of the reactants apart. It's negative where the saddle lies below the gas's level.", "eV": {"r²SCAN+rVV10": 0.78, "HSE06-D3(BJ)": 0.93, "rev-vdW-DF2": 0.81, "RPBE": 1.15, "ωB97M-V": 0.88}, "agreement": "The slab's 4 methods with dispersion agree on the sign, and span 0.15 eV, or 19% of r²SCAN+rVV10's value. RPBE, without dispersion, has the same sign as r²SCAN+rVV10.", "zero_point_term_to_add_eV": {"r²SCAN+rVV10": 0.04}}, {"quantity": "reverse barrier", "definition": "The energy of the saddle less that of the path's end.", "eV": {"r²SCAN+rVV10": 1.84, "HSE06-D3(BJ)": 1.82, "rev-vdW-DF2": 1.72, "RPBE": 1.62, "ωB97M-V": 1.9}, "agreement": "The slab's 4 methods with dispersion span 0.18 eV, or 10% of r²SCAN+rVV10's value.", "zero_point_term_to_add_eV": {"r²SCAN+rVV10": -0.13}}, {"quantity": "adsorption energy", "definition": "The energy of the adsorbed complex less that of the reactants apart. It's negative where the gas binds, before it reacts. Only places near the reacting sites were searched.", "eV": {"r²SCAN+rVV10": -1.32, "HSE06-D3(BJ)": -1.22, "rev-vdW-DF2": -1.15, "RPBE": -0.55, "ωB97M-V": -1.31}, "agreement": "The slab's 4 methods with dispersion agree on the sign, and span 0.17 eV, or 13% of r²SCAN+rVV10's value. RPBE, without dispersion, has the same sign as r²SCAN+rVV10.", "zero_point_term_to_add_eV": {"r²SCAN+rVV10": 0.12}}, {"quantity": "reaction energy", "definition": "The energy of the products apart less that of the reactants apart. It's negative where the step releases energy. The surface after was relaxed from this path's end, and may not be in its lowest form.", "eV": {"r²SCAN+rVV10": -0.35, "HSE06-D3(BJ)": -0.26, "rev-vdW-DF2": -0.33, "RPBE": -1.17, "ωB97M-V": -0.25}, "agreement": "The slab's 4 methods with dispersion agree on the sign, and span 0.10 eV, or 29% of r²SCAN+rVV10's value. RPBE, without dispersion, has the same sign as r²SCAN+rVV10.", "zero_point_term_to_add_eV": {"r²SCAN+rVV10": 0.05}}, {"quantity": "reaction energy to the lowest product found", "definition": "The same equation's energy, to the lowest product of a separate search over sites and conformers, which a learned potential proposed and DFT relaxed. No path to that product was calculated. This case's series take this value. Its route or site, before it relaxed: at the grafted W, with the molecule's proton passed on by an OH bonded to two Hf. In it Hf100 is bonded to O79, O94, O112, O103, O109, O88 and O164; O116 is bonded to H165, Hf91 and Hf107; W126 is bonded to N131, O121, N145, O164 and O109; O164 is bonded to H166, W126 and Hf100; H165 is bonded to O116.", "eV": {"r²SCAN+rVV10": -0.53, "HSE06-D3(BJ)": -0.4, "rev-vdW-DF2": -0.5, "RPBE": -1.29, "ωB97M-V": -0.49}, "agreement": "The slab's 4 methods with dispersion agree on the sign, and span 0.13 eV, or 25% of r²SCAN+rVV10's value. RPBE, without dispersion, has the same sign as r²SCAN+rVV10."}, {"quantity": "reaction energy before anything leaves", "definition": "The energy of the path's end less that of the reactants apart.", "eV": {"r²SCAN+rVV10": -1.05, "HSE06-D3(BJ)": -0.89, "rev-vdW-DF2": -0.91, "RPBE": -0.46, "ωB97M-V": -1.03}, "agreement": "The slab's 4 methods with dispersion agree on the sign, and span 0.16 eV, or 15% of r²SCAN+rVV10's value. RPBE, without dispersion, has the same sign as r²SCAN+rVV10.", "zero_point_term_to_add_eV": {"r²SCAN+rVV10": 0.17}}, {"quantity": "desorption energy of what leaves", "definition": "The energy of the products apart less that of the path's end. It includes the surface's relaxation afterwards, and no barrier to it was searched for.", "eV": {"r²SCAN+rVV10": 0.71, "HSE06-D3(BJ)": 0.64, "rev-vdW-DF2": 0.58, "RPBE": -0.71, "ωB97M-V": 0.78}, "agreement": "The slab's 4 methods with dispersion agree on the sign, and span 0.20 eV, or 28% of r²SCAN+rVV10's value. RPBE, without dispersion, has the opposite sign to r²SCAN+rVV10.", "zero_point_term_to_add_eV": {"r²SCAN+rVV10": -0.11}}], "rate_constants": {"about": "log₁₀ of rates in s⁻¹ over one saddle at one site, by harmonic transition-state theory. Each takes its method's energies, and r²SCAN+rVV10's quantum vibrations of the atoms that the zero-point terms cover, with those under 50 cm⁻¹ raised to that. The spread is that of the methods with dispersion. It isn't the whole error, since tunnelling, other paths, anharmonic motion and the other atoms' entropy are left out. None is given where a barrier is too low for the theory, or from a molecule that the method binds by under 3kT. They haven't been checked against measurements, and aren't rates of growth or etching.", "tables": [{"of": "From the gas over the saddle. It's for a free site and an ideal gas at 1 Torr, and holds while adsorbed molecules mostly desorb again. None is given where they would mostly fill the site.", "rates": [{"celsius": 300, "log10_per_second": {"r²SCAN+rVV10": -4.1, "HSE06-D3(BJ)": -5.4, "rev-vdW-DF2": -4.4, "RPBE": -7.4, "ωB97M-V": -4.9}, "spread_in_decades": 1.3}, {"celsius": 400, "log10_per_second": {"r²SCAN+rVV10": -3.0, "HSE06-D3(BJ)": -4.1, "rev-vdW-DF2": -3.2, "RPBE": -5.8, "ωB97M-V": -3.7}, "spread_in_decades": 1.1}]}, {"of": "From the adsorbed complex over the saddle. The molecule can desorb instead, so this doesn't rank gases by how readily they react.", "rates": [{"celsius": 100, "log10_per_second": {"r²SCAN+rVV10": -13.8, "HSE06-D3(BJ)": -14.3, "rev-vdW-DF2": -11.8, "RPBE": -8.3, "ωB97M-V": -14.8}, "spread_in_decades": 3.0}, {"celsius": 200, "log10_per_second": {"r²SCAN+rVV10": -7.9, "HSE06-D3(BJ)": -8.3, "rev-vdW-DF2": -6.3, "RPBE": -3.6, "ωB97M-V": -8.7}, "spread_in_decades": 2.4}, {"celsius": 300, "log10_per_second": {"r²SCAN+rVV10": -4.0, "HSE06-D3(BJ)": -4.4, "rev-vdW-DF2": -2.7, "RPBE": -0.5, "ωB97M-V": -4.7}, "spread_in_decades": 2.0}, {"celsius": 400, "log10_per_second": {"r²SCAN+rVV10": -1.3, "HSE06-D3(BJ)": -1.6, "rev-vdW-DF2": -0.2, "RPBE": 1.7, "ωB97M-V": -1.9}, "spread_in_decades": 1.7}]}, {"of": "Backwards from the path's end over the saddle. The molecule can desorb instead, so this doesn't rank gases by how readily they react.", "rates": [{"celsius": 100, "log10_per_second": {"r²SCAN+rVV10": -9.7, "HSE06-D3(BJ)": -9.4, "rev-vdW-DF2": -8.1, "RPBE": null, "ωB97M-V": -10.6}, "spread_in_decades": 2.5}, {"celsius": 200, "log10_per_second": {"r²SCAN+rVV10": -4.6, "HSE06-D3(BJ)": -4.4, "rev-vdW-DF2": -3.4, "RPBE": null, "ωB97M-V": -5.4}, "spread_in_decades": 2.0}, {"celsius": 300, "log10_per_second": {"r²SCAN+rVV10": -1.4, "HSE06-D3(BJ)": -1.2, "rev-vdW-DF2": -0.4, "RPBE": null, "ωB97M-V": -2.0}, "spread_in_decades": 1.6}, {"celsius": 400, "log10_per_second": {"r²SCAN+rVV10": 1.0, "HSE06-D3(BJ)": 1.1, "rev-vdW-DF2": 1.8, "RPBE": null, "ωB97M-V": 0.5}, "spread_in_decades": 1.3}]}]}, "states": {"about": "All of these are r²SCAN+rVV10's, unless a key names another method. An atom's number is its place in the cell, and a bonded neighbour is any atom within about 1.3 times the sum of the covalent radii, which at a saddle can be a mere contact. Energies count from the surface before the step, with any arriving gas far away. An imaginary wavenumber is from DFT's curvature along a direction that the optimiser's model gave, so its size is a lower limit. Stiff vibrations are the harmonic ones above 1300 cm⁻¹, of the atoms around the reacting bonds alone. A slab's gap and edges are those of the whole thin slab at its k-points, surface states and underside included, so they aren't the material's own. Where a molecule has no bound empty level, its LUMO is a state of its box. The dipole is the whole cell's, and is positive where its positive end is on top.", "in_order": [{"state": "the surface before the step", "is": "a minimum", "lengths_Å": {"Hf100–N156": 2.48, "W126–N156": 2.08}, "bonded_neighbours_Å": {"Hf100": "O79 2.06, O94 2.10, O103 2.11, O112 2.11, O109 2.17, O88 2.29, N156 2.48", "W126": "N131 1.75, N145 1.89, N156 2.08, O121 1.86, O109 2.18", "N156": "C157 1.47, C155 1.49, W126 2.08, Hf100 2.48"}, "bader_charges_e": {"Hf100": 2.71, "W126": 2.62, "N156": -1.23}, "gap_eV": {"r²SCAN+rVV10": 3.6, "HSE06-D3(BJ)": 4.54}, "band_edges_from_the_vacuum_eV": {"r²SCAN+rVV10": {"highest_filled": -5.5, "lowest_empty": -1.9}, "HSE06-D3(BJ)": {"highest_filled": -6.08, "lowest_empty": -1.54}}, "dipole_e_Å": 0.52}, {"state": "the arriving gas", "is": "a molecule of H₂O", "lengths_Å": {"O164–H165": 0.96}, "stiff_vibrations_per_cm": [1642, 3811, 3913], "bonded_neighbours_Å": {"O164": "H165 0.96, H166 0.96", "H165": "O164 0.96"}, "bader_charges_e": {"O164": -1.13, "H165": 0.57}, "homo_lumo_gap_eV": {"r²SCAN+rVV10": 7.22, "HSE06-D3(BJ)": 7.97}}, {"state": "the adsorbed complex", "is": "a minimum off the path, the lowest that was found with the gas whole, which may lie at another site", "energy_eV": -1.32, "lengths_Å": {"O164–H165": 0.97, "O164–Hf101": 2.32, "H166–O121": 1.78}, "bonded_neighbours_Å": {"Hf101": "O80 2.04, O113 2.12, O105 2.13, O95 2.14, O111 2.16, O89 2.21, O164 2.32", "O121": "W126 1.88, Hf97 2.10", "O164": "H165 0.97, H166 0.99, Hf101 2.32", "H165": "O164 0.97", "H166": "O164 0.99"}, "bader_charges_e": {"Hf101": 2.73, "O121": -1.22, "O164": -1.23, "H165": 0.61, "H166": 0.64, "sum over the atoms from the gas": 0.02}, "gap_eV": {"r²SCAN+rVV10": 3.63, "HSE06-D3(BJ)": 4.57}, "dipole_e_Å": 0.61, "other_bonds_since_the_reactants": "Hf101–O164 formed"}, {"state": "the path's start", "is": "a minimum", "energy_eV": 0.41, "lengths_Å": {"H165–N156": 2.93, "W126–O164": 2.43, "O164–H165": 0.97, "Hf100–N156": 4.0, "W126–N156": 2.01}}, {"state": "the saddle", "is": "a saddle", "energy_eV": 0.78, "lengths_Å": {"H165–N156": 2.03, "W126–O164": 2.39, "O164–H165": 0.98, "Hf100–N156": 4.17, "W126–N156": 2.05}, "angles_deg": {"O164–H165–N156": 112, "Hf100–N156–H165": 51, "W126–N156–H165": 79, "H165–O164–W126": 92, "N156–W126–O164": 70}, "imaginary_wavenumber_per_cm": 208, "bonded_neighbours_Å": {"Hf100": "O79 2.00, O94 2.09, O103 2.11, O112 2.16, O109 2.20, O88 2.22, O164 2.69", "W126": "N131 1.74, N145 1.88, N156 2.05, O121 1.94, O109 2.27, O164 2.39", "N156": "C157 1.45, C155 1.45, W126 2.05", "O164": "H166 0.97, H165 0.98, W126 2.39, Hf100 2.69", "H165": "O164 0.98"}, "bader_charges_e": {"Hf100": 2.71, "W126": 2.68, "N156": -1.22, "O164": -1.24, "H165": 0.62}, "gap_eV": {"r²SCAN+rVV10": 2.97, "HSE06-D3(BJ)": 3.9}, "dipole_e_Å": 0.47}, {"state": "the path's end", "is": "a minimum", "energy_eV": -1.05, "lengths_Å": {"H165–N156": 1.02, "W126–O164": 2.1, "O164–H165": 2.69, "Hf100–N156": 3.83, "W126–N156": 2.37}, "bonded_neighbours_Å": {"Hf100": "O79 2.07, O94 2.09, O103 2.13, O164 2.16, O112 2.18, O109 2.22, O88 2.23", "W126": "N131 1.75, N145 1.89, N156 2.37, O121 1.90, O164 2.10, O109 2.17", "N156": "H165 1.02, C155 1.47, C157 1.48, W126 2.37", "O164": "H166 0.96, W126 2.10, Hf100 2.16", "H165": "N156 1.02"}, "bader_charges_e": {"Hf100": 2.74, "W126": 2.73, "N156": -1.09, "O164": -1.26, "H165": 0.41}, "gap_eV": {"r²SCAN+rVV10": 3.69, "HSE06-D3(BJ)": 4.63}, "dipole_e_Å": 0.65, "other_bonds_since_the_reactants": "Hf100–O164 formed"}, {"state": "the surface after the step", "is": "a minimum", "lengths_Å": {"W126–O164": 2.02}, "stiff_vibrations_per_cm": [3839], "bonded_neighbours_Å": {"Hf100": "O79 2.04, O94 2.08, O103 2.10, O112 2.13, O109 2.21, O164 2.24, O88 2.27", "W126": "N131 1.75, N145 1.87, O121 1.84, O164 2.02, O109 2.12", "O164": "H166 0.96, W126 2.02, Hf100 2.24"}, "bader_charges_e": {"Hf100": 2.74, "W126": 2.7, "O164": -1.24}, "gap_eV": {"r²SCAN+rVV10": 3.96, "HSE06-D3(BJ)": 4.9}, "band_edges_from_the_vacuum_eV": {"r²SCAN+rVV10": {"highest_filled": -5.57, "lowest_empty": -1.61}, "HSE06-D3(BJ)": {"highest_filled": -6.15, "lowest_empty": -1.25}}, "dipole_e_Å": 0.52, "other_bonds_since_the_reactants": "Hf100–O164 formed"}, {"state": "the leaving gas", "is": "a molecule of C₂H₇N", "lengths_Å": {"H165–N156": 1.01}, "bonded_neighbours_Å": {"N156": "H165 1.01, C155 1.45, C157 1.45", "H165": "N156 1.01"}, "bader_charges_e": {"N156": -1.03, "H165": 0.34}, "homo_lumo_gap_eV": {"r²SCAN+rVV10": 5.15, "HSE06-D3(BJ)": 5.6}}]}, "structures": {"about": "Positions in Å of the reacting groups and the atoms that hold them, with the vacuum along +z. The slab is periodic in its plane, so two bonded atoms may be printed a cell apart. The minima and saddles are r²SCAN+rVV10's.", "the path's start": "O79 -1.07 6.66 12.87; O88 -3.16 7.34 14.14; O94 0.00 5.07 14.80; Hf100 -1.08 6.87 14.84; O103 0.93 7.42 14.92; O109 -1.55 8.81 15.66; O112 -2.35 5.31 15.62; O121 -3.84 9.37 16.74; W126 -2.24 9.28 17.82; N131 -3.08 9.54 19.31; N145 -1.30 10.90 17.45; C155 0.11 7.41 17.80; N156 -0.82 8.11 18.64; C157 -1.02 7.41 19.89; H158 -0.32 6.50 17.32; H159 0.51 8.07 17.04; H160 0.95 7.01 18.38; H161 -1.57 6.46 19.76; H162 -1.57 8.03 20.59; H163 -0.04 7.16 20.33; O164 -3.14 7.02 17.72; H165 -2.67 6.28 17.30; H166 -3.99 7.04 17.24", "the saddle": "O79 -1.07 6.66 12.90; O88 -3.14 7.36 14.18; O94 0.00 5.08 14.83; Hf100 -1.11 6.85 14.90; O103 0.92 7.43 14.99; O109 -1.43 8.90 15.64; O112 -2.37 5.21 15.52; O121 -3.69 9.26 16.77; W126 -2.04 9.34 17.79; N131 -2.96 9.53 19.25; N145 -1.24 11.01 17.45; C155 0.71 7.94 18.18; N156 -0.57 8.30 18.77; C157 -0.48 8.13 20.21; H158 0.99 6.91 18.45; H159 0.68 8.01 17.10; H160 1.51 8.61 18.53; H161 -0.20 7.10 20.47; H162 -1.43 8.37 20.69; H163 0.29 8.79 20.64; O164 -2.25 7.00 17.33; H165 -1.74 6.77 18.13; H166 -3.07 6.49 17.24", "the path's end": "O79 -1.08 6.64 12.89; O88 -3.15 7.34 14.20; O94 0.00 5.06 14.81; Hf100 -1.11 6.83 14.95; O103 0.93 7.44 15.09; O109 -1.41 8.96 15.48; O112 -2.39 5.16 15.54; O121 -3.56 9.23 16.83; W126 -1.84 9.08 17.61; N131 -2.39 8.80 19.24; N145 -1.19 10.84 17.48; C155 1.21 9.33 18.86; N156 0.35 8.36 18.15; C157 0.46 7.08 18.86; H158 2.25 9.02 18.81; H159 1.10 10.32 18.42; H160 0.90 9.36 19.90; H161 1.51 6.86 19.10; H162 0.07 6.27 18.26; H163 -0.11 7.15 19.80; O164 -1.65 7.06 17.03; H165 0.75 8.24 17.22; H166 -2.24 6.38 17.38"}, "notes_on_the_results": {"doubts": ["The path's start lies 1.74 eV above the adsorbed complex. No path up to it was converged, so a higher saddle may lie there. Or a much easier way may start from that complex.", "In the adsorbed complex, from which the barrier counts, the gas is bonded to Hf101 and not to the reacting site. It binds there by 1.32 eV in r²SCAN+rVV10, so much of that value may be its release, and not the reaction's own barrier."]}, "run_times": ["search for the lowest product with the learned potential PET-MAD and D3(BJ), 2 runs (166 to 173 atoms): 573 to 1,231 s each on 16 vCPUs (AMD EPYC).", "first guesses at the step's saddles with the learned potential PET-MAD and D3(BJ), 2 runs (166 to 173 atoms): 698 to 1,008 s each on 16 vCPUs (AMD EPYC, Intel Xeon).", "relaxations with a learned potential, and not DFT, 3 runs (156 to 166 atoms): 38 to 68 s each on one shared H100.", "checks of the proposed structures with the learned potential PET-MAD and D3(BJ), 3 runs (166 to 173 atoms): 66 to 939 s each on 8 vCPUs (AMD EPYC).", "r²SCAN+rVV10 relaxation in our DFT code, with the learned potential PET-MAD choosing the steps, 16 runs (126 to 166 atoms): 46 to 495 s each on 16 vCPUs (AMD EPYC, Intel Xeon).", "r²SCAN+rVV10 single point in our DFT code, with a search for lower electronic states, 19 runs (126 to 166 atoms): 105 to 1,039 s each on 16 vCPUs (AMD EPYC, Intel Xeon).", "r²SCAN+rVV10 relaxation of a molecule in our DFT code, with the learned potential PET-MAD choosing the steps (47 atoms): 56 s on 16 vCPUs (AMD EPYC).", "r²SCAN+rVV10 single point of a molecule in our DFT code, with a search for lower electronic states (47 atoms): 54 s on 16 vCPUs (AMD EPYC).", "search for the step's paths with the learned potential PET-MAD and D3(BJ) (166 atoms): 9,813 s on 16 vCPUs (Intel Xeon).", "searches for saddles and their ends with a learned potential, and not DFT, 3 runs (166 atoms): 21 to 1,197 s each on one shared H100.", "turning groups about their bonds, with no energies: 3 s on 4 vCPUs (AMD EPYC).", "r²SCAN+rVV10 relaxation of a molecule in our DFT code, with the learned potential PET-MAD choosing the steps, 3 runs (3 to 10 atoms): 12 to 55 s each on 8 vCPUs (AMD EPYC, Intel Xeon).", "r²SCAN+rVV10 single point of a molecule in our DFT code, with a search for lower electronic states, 3 runs (3 to 10 atoms): 15 to 25 s each on 8 vCPUs (AMD EPYC).", "r²SCAN+rVV10 search for saddles and their ends in our DFT code, with the learned potential PET-MAD choosing the steps (166 atoms): 3,507 s on 16 vCPUs (Intel Xeon).", "rev-vdW-DF2 single point in our DFT code, with a search for lower electronic states, 2 runs (156 to 163 atoms): 89 to 106 s each on 16 vCPUs (AMD EPYC).", "RPBE single point in our DFT code, with a search for lower electronic states, 2 runs (156 to 163 atoms): 86 to 99 s each on 16 vCPUs (AMD EPYC, Intel Xeon 6975P-C).", "HSE06-D3(BJ) single point in our DFT code, with a search for lower electronic states, 2 runs (156 to 163 atoms): 27 s each on one H100.", "ωB97M-V single point in our DFT code, with a search for lower electronic states, 2 runs (156 to 163 atoms): 66 to 85 s each on one H100.", "rev-vdW-DF2 single point of a molecule in our DFT code, with a search for lower electronic states, 2 runs (3 to 10 atoms): 11 to 16 s each on 8 vCPUs (AMD EPYC).", "RPBE single point of a molecule in our DFT code, with a search for lower electronic states, 2 runs (3 to 10 atoms): 6 to 10 s each on 8 vCPUs (AMD EPYC).", "HSE06-D3(BJ) single point of a molecule in our DFT code, with a search for lower electronic states, 2 runs (3 to 10 atoms): 12 to 20 s each on 8 vCPUs (AMD EPYC).", "ωB97M-V single point of a molecule in our DFT code, with a search for lower electronic states, 2 runs (3 to 10 atoms): 34 to 49 s each on 8 vCPUs (AMD EPYC).", "rev-vdW-DF2 single points on 4 structures in our DFT code, with a search for lower electronic states (166 atoms): 904 s on 16 vCPUs (Intel Xeon Platinum 8259CL).", "RPBE single points on 4 structures in our DFT code, with a search for lower electronic states (166 atoms): 318 s on 16 vCPUs (Intel Xeon).", "HSE06-D3(BJ) single points on 4 structures in our DFT code, with a search for lower electronic states (166 atoms): 97 s on one H100.", "ωB97M-V single points on 4 structures in our DFT code, with a search for lower electronic states (166 atoms): 277 s on one H100.", "r²SCAN+rVV10 force constants by finite differences in our DFT code, 5 runs (156 to 166 atoms): 917 to 3,051 s each on 16 vCPUs (AMD EPYC, Intel Xeon).", "r²SCAN+rVV10 force constants by finite differences in our DFT code, 2 runs (3 to 10 atoms): 35 to 153 s each on 8 vCPUs (AMD EPYC)."]}